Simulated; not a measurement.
{"material": "Pnma SrCaSi(001) on R-3c GaF₃(0001)", "family": "junctions of semiconductors and insulators", "design": {"substrate": "GaF3", "film": "SrCaSi", "fit": 1}, "method": "One abrupt interface between two stoichiometric slabs in vacuum, at 0 K, with the film strained to the substrate. Indices are on the axes of each space group's standard setting. Each crystal was relaxed beforehand in r²SCAN+rVV10 in VASP. The learned potential PET-MAD ranked its faces and endings, and with D3 chose the arrangement, and but for magnetic metals and some other magnets set the film's thinning and inner displacements and each slab's far face, which DFT holds as they are. r²SCAN+rVV10 in our DFT code (PAW, 480 eV, dipole correction) relaxed up to 6 Å on each side of the interface, and the same atoms of each slab alone, for up to three pairs of endings. The values are those of the pair with the highest work of separation less the cost of its two cuts, which is the potential's less what the bare slabs gain in DFT. That pair's bare substrate is then looked up in a table, made once beforehand, of the slabs that this library's calculations relaxed for the same cut of that face. The lowest in the same cell and on the same k-mesh is taken, unless one on another mesh, or in a smaller cell that tiles this one, is clearly lower. Any with more paired anions is passed over. The table's slab is run as it stands, in this cell and on this k-mesh, and here it's 0.20 J/m² lower than the search's own. So the work of separation, the substrate's bare levels and the dipole are that slab's. The bare film is the search's own, and may not be its lowest. The field that carries the joined cell's band edges to the interface is still fitted with the search's own slab. Band edges are those of the unstrained bulk crystals in HSE06, plus any spin–orbit shift, lined up by the atoms' potentials in each slab's middle, and followed to the interface along any field there. The spin–orbit shifts of GaF₃ and SrCaSi are from r²SCAN in VASP.", "check_against_measurements": {"summary": "The valence offsets were compared with published measurements on 103 pairs, whatever face was measured, and the conduction offsets on 40, many of them derived from measured gaps. They were 0.91 and 0.93 eV off (root mean square). Half of the valence offsets were within 0.38 eV, but 19 missed by over 1 eV, and the worst by 3.9 eV. Sorted afterwards, those with a face that is said to be made neutral by a partly filled plane, or with a warning of a field, did no better than predicting no change, and those with a gap of over 6 eV were about 1.2 eV off. The work and the dipole are unchecked. About a fifth of the library was added after this comparison: most of its magnets, ordered alloys and semimetals, every crystal of over 24 atoms, and those with Pr, Nd or a noble gas.", "properties": {"valence offset": {"bar": "missed, with a mean error in a change of 0.92 eV, against a bar of 0.35 and 1.76 for predicting no change", "least_change_taken_as_resolved": "0.95 eV"}, "conduction offset": {"bar": "missed, with a mean error in a change of 0.70 eV, against a bar of 0.35 and 1.42 for predicting no change", "least_change_taken_as_resolved": "0.95 eV"}}}, "known_limit": "Our DFT code often warns that a k-mesh, which is shifted off Γ, lacks the crystal's symmetry. For 107 bulk crystals with that warning, the HSE06 gaps were within 0.1 eV of VASP's. Its effect on the slabs is untested.", "warnings": ["Nothing tests how far the two crystals would react in time, or whether this interface could be grown. Other faces, endings or oxygen contents can give very different values."], "caution": "Some of these results are doubtful; see the notes after them.", "substrate": {"formula": "GaF3", "space_group": "R-3c", "lattice_lengths_A": [4.829, 4.829, 13.186], "face": "(0001)", "cells_in_the_ending": 2, "outer_planes_before_relaxing": "F₃, Ga₂ at 1.1 Å, F₆ at 2.2 Å", "on_the_relaxed_bare_face": "each element's outermost atom lies at a depth of 0.0 Å for F and 1.5 Å for Ga", "hse06_gap_eV": 7.76, "r2scan_rvv10_gap_without_spin_orbit_coupling_eV": 6.19, "spin_orbit_coupling_included": true, "bare_ionisation_energy_eV": 13.51, "bare_electron_affinity_eV": 5.75}, "film": {"formula": "SrCaSi", "space_group": "Pnma", "lattice_lengths_A": [8.066, 4.911, 9.105], "face": "(001)", "cells_in_the_ending": 1, "outer_planes_before_relaxing": "Sr, CaSi at 0.8 Å, CaSi at 2.5 Å", "on_the_relaxed_bare_face": "each element's outermost atom lies at a depth of 0.0 Å for Sr, 0.8 Å for Si and 0.8 Å for Ca", "note": "The lattice lengths are the unstrained crystal's, and the bare levels the strained film's.", "hse06_gap_eV": 0.83, "r2scan_rvv10_gap_without_spin_orbit_coupling_eV": 0.67, "spin_orbit_coupling_included": true, "bare_ionisation_energy_eV": 2.79, "bare_electron_affinity_eV": 1.96}, "fit": "1 cell of SrCaSi(001) on 2 of GaF₃(0001), with [010] along [11-20], in 40.4 Å² and 102 atoms; the film is strained by +3.7% and −1.7% in the plane and −0.4% along its normal", "values": {"valence_offset_eV": 7.34, "conduction_offset_eV": 0.41, "work_of_separation_J_per_m2": 2.62, "shortest_distance_across_A": 2.27, "interface_dipole_eV": -3.39, "alignment": "staggered (type II), with the lower conduction edge in GaF₃ and the higher valence edge in SrCaSi"}, "standard_errors": {"valence_offset_eV": 0.23, "conduction_offset_eV": 0.23, "work_of_separation_J_per_m2": 0.01, "shortest_distance_across_A": 0.03, "interface_dipole_eV": 0.52}, "definitions": {"valence_offset_eV": "The film's valence edge less the substrate's.", "conduction_offset_eV": "The film's conduction edge less the substrate's.", "work_of_separation_J_per_m2": "The energy to part the interface into two relaxed slabs, with the film still strained.", "shortest_distance_across_A": "The shortest distance between an atom of the substrate and one of the film.", "interface_dipole_eV": "How far joining raises the film's levels against the substrate's, from where a common vacuum level puts them.", "standard_errors": "Rough allowances for tied endings or joined cells, a field in a slab, charge in r²SCAN's bands or a semimetal's gap on the k-mesh. They aren't statistical, and leave out the method's own error."}, "search": ["the learned potential PET-MAD, with D3's dispersion, relaxed 32 placings of 2 pairs of endings, and has a work of separation of 3.15 J/m² for this one, against its own bare slabs", "GaF₃(0001) is made neutral by a partly filled outer plane, and ends, before relaxing and in 2 cells of its face, in F₃, Ga₂ at 1.1 Å, F₆ at 2.2 Å", "SrCaSi ends, before relaxing and in one cell of its face, in Sr, CaSi at 0.8 Å, CaSi at 2.5 Å"], "other_endings": ["with GaF₃ ending in F, Ga at 1.1 Å, F₅ at 2.2 Å, the search's own cells rank 0.08 J/m² behind in the same DFT, and that pair was taken no further", "another pair of endings ties with the first, in this ranking or in the potential's alone, so its values could have come first"], "bonding": "shortest distance across 2.27 Å (Ca–F, the film's atom first); contacts within 1.17 times their covalent radii and 0.7 Å of both atoms' shortest: Ca–F 7.4 per nm² at 2.27–2.33 Å, Si–Ga 2.5 per nm² at 2.32 Å, Sr–F 9.9 per nm² at 2.33–2.90 Å", "structure": {"cell_A": [[-2.415, 4.182, 0.0], [-7.244, -4.182, 0.0], [0.0, 0.0, 56.0]], "symbols": "F F F Ga Ga F F F F F F Ga Ga F F F F F F Ga Ga F F F F F F Ga Ga F F F F F F Ga Ga F F F F F F Ga Ga F F F F F F Ga Ga F F F F F F Ga Ga F F F F F F Ga Ga F F F Sr Si Ca Ca Si Sr Sr Si Ca Ca Si Sr Sr Si Ca Ca Si Sr Sr Si Ca Ca Si Sr Sr Si Ca Ca Si Sr", "substrate_atoms": 72, "positions_from_the_learned_potential_A": [[-6.23, 1.09, 7.14], [-2.35, 1.77, 6.94], [-6.63, -2.89, 7.53], [-5.06, -2.87, 8.33], [-2.31, 1.43, 8.6], [-3.34, 2.67, 9.49], [-3.04, -0.05, 9.38], [-5.81, 1.54, 9.6], [-5.66, -1.54, 9.58], [-7.89, -0.14, 9.49], [-0.86, 1.46, 9.68], [-4.89, 2.73, 10.62], [-7.17, -1.38, 10.68], [-3.96, -1.24, 11.76], [-4.16, 1.38, 11.73], [-1.54, -0.18, 11.7], [-8.75, -1.25, 11.74], [-6.57, -2.79, 11.77], [-6.36, -0.1, 11.76], [-4.82, 0.01, 12.86], [-2.42, 4.17, 12.84], [-0.88, 1.27, 13.94], [-3.07, 2.79, 13.94], [-3.29, 0.13, 13.94], [-5.71, 1.27, 13.94], [-5.49, -1.39, 13.94], [-8.12, 0.13, 13.94], [-2.41, 1.39, 15.04], [-4.83, -2.79, 15.04], [-3.95, 1.52, 16.14], [-1.76, 0.0, 16.14], [-8.78, -1.52, 16.14], [-6.37, -2.66, 16.14], [-6.59, 0.0, 16.14], [-3.95, -1.52, 16.14], [-2.41, -1.39, 17.24], [-7.24, -1.39, 17.24], [-8.12, -0.13, 18.33], [-7.9, -2.79, 18.33], [-3.29, 2.92, 18.33], [-3.29, -0.13, 18.33], [-5.49, 1.39, 18.33], [-5.71, -1.27, 18.33], [-9.66, -0.0, 19.43], [-4.83, 0.0, 19.43], [-1.54, 0.13, 20.53], [-1.76, 2.79, 20.53], [-6.37, -2.92, 20.53], [-6.37, 0.13, 20.53], [-4.17, -1.39, 20.53], [-3.95, 1.27, 20.53], [-2.42, 1.39, 21.58], [-7.24, 1.4, 21.56], [-5.65, -1.47, 22.68], [-7.92, 0.02, 22.68], [-0.87, 1.46, 22.68], [-3.31, 2.6, 22.8], [-3.07, 0.04, 22.82], [-5.77, 1.55, 22.84], [-7.22, -1.41, 23.64], [-2.44, -1.38, 23.84], [-8.71, -1.33, 24.79], [-6.45, -2.7, 24.82], [-6.44, -0.11, 24.83], [-3.88, -1.02, 25.25], [-4.41, 1.54, 25.22], [-1.44, -0.18, 25.0], [-9.35, 0.03, 25.87], [-5.26, 0.03, 26.23], [-7.9, 0.26, 26.97], [-2.56, 2.75, 27.07], [-0.72, 1.05, 27.05], [-3.06, 1.4, 49.06], [-0.28, 0.22, 48.28], [-4.91, -2.45, 48.26], [-7.98, -1.44, 46.82], [-5.27, 0.13, 46.64], [-2.03, -0.79, 45.89], [-5.64, -2.88, 44.59], [-1.7, 2.2, 43.97], [-4.42, 0.61, 43.63], [-1.09, -0.24, 42.32], [-3.82, -1.82, 41.98], [-7.16, -0.95, 41.36], [-3.53, 1.14, 40.05], [-0.2, 0.26, 39.43], [-4.72, -2.34, 39.1], [-8.04, -1.48, 37.78], [-5.32, 0.1, 37.44], [-1.98, -0.77, 36.83], [-5.6, -2.86, 35.51], [-1.7, 2.2, 34.9], [-4.42, 0.61, 34.56], [-1.09, -0.24, 33.25], [-3.82, -1.82, 32.91], [-7.18, -0.98, 32.29], [-3.38, 1.24, 30.95], [-7.38, -3.85, 30.53], [-4.79, -2.4, 29.98], [-8.02, -1.42, 28.5], [-5.1, 0.2, 28.55], [-2.37, -0.85, 27.37]], "relaxed_positions_A": [[-6.23, 1.09, 7.14], [-2.35, 1.77, 6.94], [-6.63, -2.89, 7.53], [-5.06, -2.87, 8.33], [-2.31, 1.43, 8.6], [-3.34, 2.67, 9.49], [-3.04, -0.05, 9.38], [-5.81, 1.54, 9.6], [-5.66, -1.54, 9.58], [-7.89, -0.14, 9.49], [-0.86, 1.46, 9.68], [-4.89, 2.73, 10.62], [-7.17, -1.38, 10.68], [-3.96, -1.24, 11.76], [-4.16, 1.38, 11.73], [-1.54, -0.18, 11.7], [-8.75, -1.25, 11.74], [-6.57, -2.79, 11.77], [-6.36, -0.1, 11.76], [-4.82, 0.01, 12.86], [-2.42, 4.17, 12.84], [-0.88, 1.27, 13.94], [-3.07, 2.79, 13.94], [-3.29, 0.13, 13.94], [-5.71, 1.27, 13.94], [-5.49, -1.39, 13.94], [-8.12, 0.13, 13.94], [-2.41, 1.39, 15.04], [-4.83, -2.79, 15.04], [-3.95, 1.52, 16.14], [-1.76, 0.0, 16.14], [-8.78, -1.52, 16.14], [-6.37, -2.66, 16.14], [-6.59, 0.0, 16.14], [-3.95, -1.52, 16.14], [-2.41, -1.39, 17.24], [-7.24, -1.39, 17.24], [-8.12, -0.13, 18.33], [-7.9, -2.79, 18.33], [-3.29, 2.92, 18.33], [-3.29, -0.13, 18.33], [-5.49, 1.39, 18.33], [-5.71, -1.27, 18.33], [-9.66, 0.0, 19.43], [-4.83, 0.0, 19.43], [-1.54, 0.13, 20.53], [-1.76, 2.79, 20.53], [-6.37, -2.92, 20.53], [-6.37, 0.13, 20.53], [-4.17, -1.39, 20.53], [-3.95, 1.27, 20.53], [-2.43, 1.39, 21.64], [-7.23, 1.4, 21.61], [-5.67, -1.47, 22.64], [-7.9, -0.0, 22.65], [-0.85, 1.49, 22.66], [-3.34, 2.6, 22.77], [-3.05, 0.01, 22.81], [-5.77, 1.58, 22.81], [-7.2, -1.41, 23.7], [-2.45, -1.38, 23.93], [-8.72, -1.33, 24.76], [-6.45, -2.76, 24.77], [-6.36, -0.14, 24.8], [-3.83, -1.1, 25.26], [-4.31, 1.45, 25.12], [-1.43, -0.18, 25.01], [-9.37, 0.01, 25.9], [-5.21, 0.09, 26.27], [-7.86, 0.17, 26.92], [-2.59, 2.74, 27.05], [-0.68, 1.11, 27.04], [-3.18, 1.38, 49.11], [-0.4, 0.2, 48.33], [-5.03, -2.46, 48.31], [-8.1, -1.45, 46.87], [-5.4, 0.11, 46.69], [-2.15, -0.81, 45.94], [-5.76, -2.89, 44.64], [-1.82, 2.18, 44.02], [-4.54, 0.6, 43.68], [-1.21, -0.26, 42.37], [-3.94, -1.84, 42.03], [-7.28, -0.97, 41.41], [-3.65, 1.12, 40.1], [-0.32, 0.25, 39.48], [-4.84, -2.35, 39.15], [-8.17, -1.49, 37.83], [-5.44, 0.08, 37.49], [-2.1, -0.79, 36.88], [-5.72, -2.88, 35.57], [-1.82, 2.18, 34.95], [-4.54, 0.6, 34.61], [-1.21, -0.26, 33.3], [-3.94, -1.84, 32.96], [-7.3, -0.99, 32.37], [-3.44, 1.25, 31.05], [-7.49, -3.87, 30.49], [-4.86, -2.37, 30.06], [-8.07, -1.41, 28.56], [-5.15, 0.24, 28.59], [-2.3, -0.73, 27.69]], "largest_force_eV_per_A": 0.029}, "notes_on_the_results": {"warnings": ["GaF₃'s bare levels, and so the dipole, are those of its partly filled plane, and may be far from a real surface's. So may the line-up, where the crystals hardly bond.", "In r²SCAN's narrower gaps the two crystals' bands overlap, so charge that passes between them may make the offsets too small.", "The joined cell has rearranged, moving an atom of F in GaF₃ by 2.6 Å, and another search could end elsewhere.", "Alone, the slab of GaF₃ has rearranged, moving an atom of F by 2.3 Å. Its bare levels are that slab's, and the work is measured against it.", "The calculated cell of GaF₃ differs in shape from its measured one by over 5%, so the fit and the strains may not be the real crystal's.", "The method joins the film to the table's slab again only where under 0.5 J/m² of work is left, so this joined cell is the search's own, and may not be the lowest. A lower one would have a higher work, and could have another line-up and dipole.", "The comparison with measurements had each search's own bare slabs and joined cell, so it doesn't test a work that is found this way."]}, "run_times": ["structure search with the learned potential PET-MAD and D3 (102 atoms): 376 s on 16 vCPUs (AMD EPYC).", "r²SCAN+rVV10 potentials and edges of a bulk crystal in our DFT code, 2 runs (8 to 12 atoms): 6 to 7 s each on 16 vCPUs (AMD EPYC).", "HSE06 band edges of a bulk crystal in our DFT code, 2 runs (8 to 12 atoms): 9 to 15 s each on 16 vCPUs (AMD EPYC, Intel Xeon).", "r²SCAN+rVV10 relaxation of a slab in our DFT code, 5 runs (30 to 102 atoms): 21 to 679 s each on 16 vCPUs (AMD EPYC, Intel Xeon).", "r²SCAN+rVV10 single point of a slab in our DFT code, 5 runs (30 to 102 atoms): 43 to 211 s each on 16 vCPUs (AMD EPYC, Intel Xeon).", "r²SCAN+rVV10 single point of the table's slab in our DFT code (72 atoms): 268 s on 16 vCPUs (Intel Xeon).", "HSE06 band edges of GaF₃, at listed points and over the zone, in our DFT code (8 atoms): 14 s on 16 vCPUs (AMD EPYC).", "HSE06 band edges of SrCaSi, at listed points and over the zone, in our DFT code (12 atoms): 18 s on 16 vCPUs (AMD EPYC)."]}